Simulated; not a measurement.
{"formula": "Gd3FeO6", "space_group": "Cmc2_1", "property": "magnetic ordering temperature, exchange couplings and magnons", "method": {"name": "r²SCAN+U (U = 2.5 eV on Fe) fit to collinear orders' energies, with a classical Monte Carlo", "program": "The DFT code and UppASD 6.0.2", "known_error": "On oxides and fluorides with a U it was mostly too low, and came within a quarter of the measured ordering temperature for 7 of 9 in our first test but only 1 of 11 in a second, where it gave 0.1 to 2 times the measured one, and it was far too high for a ferromagnetic iodide."}, "notes": ["These values belong to the calculated collinear order, which may well not be the real one, and another order would have others.", "The couplings are from the energies of collinear orders, with the relaxed crystal held. 22 runs were made, in cells of up to 40 atoms. The k-meshes have 16 to 36 points.", "The model leaves out anisotropy, which can hold a collinear order against a small gain.", "The Curie–Weiss temperature is much rougher than an ordering temperature, and can have the wrong sign where couplings compete.", "A coupling's neighbours are the number of such pairs that an atom of its first site has, on average.", "With a U the couplings and magnons may still be too strong. Classical spins order too low, which can hide that in the temperature.", "An element's sites are numbered as they come in the structure.", "The remaining notes are on the crystal's structure and ground state.", "In our tests on oxides, the gap in r²SCAN with a U missed measured ones by 0.5 eV on average, and was about as often too wide as too narrow.", "r²SCAN+U can choose the wrong magnetic order, or give one to a crystal that really has none."], "caution": "Some of these results are doubtful; see the notes after them.", "structure": {"cell": {"a": 8.974, "b": 11.26, "c": 5.505}, "sites": [["Gd", "4a", 0, 0.1031, 0], ["Gd", "8b", 0.1927, 0.3943, 0.0451], ["Fe", "4a", 0, 0.3081, 0.5762], ["O", "4a", 0, 0.284, 0.2372], ["O", "4a", 0, 0.4605, 0.7251], ["O", "8b", 0.1571, 0.2372, 0.7536], ["O", "8b", 0.1603, 0.0152, 0.2734]], "relaxed_in": "r²SCAN+U (U = 2.5 eV on Fe)", "starting_structure": "a calculated one from the Materials Project"}, "values": {"curie_temperature_K": null, "mean_field_temperature_K": null, "curie_weiss_temperature_K": -52, "model_keeps_the_order": false, "magnon_bandwidth_meV": null, "mean_spins_with_what_they_induce_μB": {"Gd1": 7.0, "Gd2": 7.0, "Fe": 5.0}, "chief_couplings": [{"pair": "Gd2–Fe", "distance_Å": 3.26, "neighbours": 1, "spins": "opposed", "J_meV": -4.97}, {"pair": "Gd2–Fe", "distance_Å": 3.53, "neighbours": 1, "spins": "opposed", "J_meV": -2.98}, {"pair": "Gd2–Fe", "distance_Å": 3.58, "neighbours": 1, "spins": "opposed", "J_meV": -1.7}, {"pair": "Gd2–Fe", "distance_Å": 3.77, "neighbours": 1, "spins": "opposed", "J_meV": -1.26}, {"pair": "Gd1–Fe", "distance_Å": 3.28, "neighbours": 1, "spins": "half opposed", "J_meV": -4.31}, {"pair": "Gd1–Fe", "distance_Å": 3.92, "neighbours": 1, "spins": "half opposed", "J_meV": -0.56}, {"pair": "Gd1–Gd2", "distance_Å": 3.63, "neighbours": 2, "spins": "half opposed", "J_meV": -1.15}, {"pair": "Gd1–Gd2", "distance_Å": 3.72, "neighbours": 2, "spins": "half opposed", "J_meV": -0.78}, {"pair": "Gd1–Gd2", "distance_Å": 3.72, "neighbours": 2, "spins": "half opposed", "J_meV": -0.52}, {"pair": "Gd2–Gd2", "distance_Å": 3.64, "neighbours": 2, "spins": "parallel", "J_meV": -0.32}, {"pair": "Gd2–Gd2", "distance_Å": 4.38, "neighbours": 2, "spins": "parallel", "J_meV": 0.55}]}, "ground_state": {"method": "r²SCAN+U", "program": "dft", "energy_above_hull_meV_per_atom": 9, "magnetic_order": "ferrimagnetic", "kind_of_order_is_decided_in_this_method": false}, "notes_on_the_results": {"notes": ["They are fitted to E = −Σ J e·e over pairs of unit vectors, so a positive J favours parallel spins. There are 16 couplings, out to 5.0 Å, which take in those of longer bonds. Of the couplings, 5 are too small to tell from none, and taken as none. The fit has no separate term for one bond within that reach. The fit misses the energies by 0.23 meV per spin, where those energies span 14 meV per spin. So large a misfit could hide weak couplings that matter, so the results are rough.", "All of one atom's couplings add up to: Gd1 0.00, Gd2 +11.4, Fe +21.8 meV. In such a sum each counts as positive where it favours this order. In the model, parallel spins lie 13 meV per spin above this order, with the structure held.", "Cooled in UppASD, the model ends in a spiral or canted state, 0.70 meV per spin below this order. That gain is 11.1% of the cooled state's energy. In that state the Gd1–Fe pairs at 3.28 Å that are parallel in this order have a mean cosine of −0.57, and the Gd1–Gd2 pairs at 3.63 Å that are parallel in this order have a mean cosine of −0.76.", "In a classical Monte Carlo (UppASD) the cooled state orders at 32 K, against 61 K in mean field. Since that state isn't the collinear order that was calculated, neither of its temperatures is given as a value. In a ferrimagnet the Curie–Weiss temperature describes only the susceptibility far above the transition, and says little about the transition itself.", "With the same couplings, quantum spins that all had one S would have mean-field and Curie–Weiss temperatures (S + 1)/S times as large as these classical ones. But the model's moments differ in size, and if the real spins do too, no such factor holds.", "The remaining notes are on the crystal's structure and ground state.", "The magnetic order is undecided, since the lowest states are too close to rank with confidence.", "The gap depends on the order: in r²SCAN+U and on the same k-points, another state, with opposed spins and no net moment, has a gap that is 0.09 eV wider."]}, "run_times": {"this_property": ["r²SCAN+U single point, 15 runs (spin-polarised): from 41 s (20 atoms, 36 k-points) to 78 s (40 atoms, 16 k-points) on 4 vCPUs (AMD EPYC), summing to 14 min.", "r²SCAN+U single point, 7 runs (spin-polarised): from 20 s (20 atoms, 36 k-points) to 43 s (40 atoms, 18 k-points) on 16 vCPUs (AMD EPYC), summing to 3.4 min.", "UppASD, classical Heisenberg Monte Carlo temperature scan with the model's ground state (8 spins and 40 couplings per cell, supercells of some thousands of spins): 12 s on 16 vCPUs (Intel Xeon).", "Together these used 1.9 vCPU-hours."]}}